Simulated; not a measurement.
{"series": "On surfaces of GaF₃, a metal atom takes 3 Br in exchange for the surface's halide", "what_changes": "the face or the site", "about": "These values are gathered from the members' own records, and the series may have further members that aren't given here. A pair of members is compared in the methods that have both. The methods disagree on it if two put it in opposite orders, each by more than any stated margin, and it's otherwise too close to tell if one is within that margin. Signs are counted likewise. A percentage is null where the mean size is within the margin. Agreement between methods doesn't show that they're right.", "quantities": [{"quantity": "the energy to take up the last ligand from its acid, in eV", "methods_and_checks": ["A model of a step in thermal atomic layer etching. Materials and reagents are varied systematically, so this pair needn't be a known or workable etch. Each value is the energy of its equation's right side less the left, so a large positive one is a very unfavourable step. What isn't in square brackets is a gas. Each gas is the one written molecule, though some would condense or form dimers, as those of Al and Ga do strongly. Plane-wave PAW DFT, with no zero-point terms. Learned potentials proposed the structures, r²SCAN+rVV10 converged them, and any other method is a single point on those. RPBE has no dispersion term, so can put a state that dispersion binds, as it does a large adsorbed molecule, far too high. This sort missed our check against the temperatures at which chlorosilanes and TiCl₄ begin to etch fluoride powders, which tests only an order. Over 17 cases, the energy of an atom's whole removal from one flat face in r²SCAN+rVV10 put 28 of 38 like pairs (74%) in the measured order, where the mark was 75% and chance gives 50%. Those cases rest on seven slabs, and no other ligand or sort of surface was tested. With two or more ligands on the atom, one search alone can miss a far lower form. "], "members": [{"member": "GaF₃(01-12) at its fivefold site", "note": "[Ga with 2 Br] + HBr → [Ga with 3 Br] + HF. With 3 Br, the Ga atom has moved 3.5 Å from its site, and is already partly removed. By a learned potential, the surface with 3 Br on its Ga atom and 3 F fewer is metastable by about 1.6 eV.", "r²SCAN+rVV10": 0.77, "HSE06-D3(BJ)": 0.4, "rev-vdW-DF2": 0.42, "RPBE": -0.27, "ωB97M-V": 0.69}, {"member": "GaF₃(01-12) at its sixfold site", "note": "[Ga with 2 Br] + HBr → [Ga with 3 Br] + HF. By a learned potential, the surface with 3 Br on its Ga atom and 3 F fewer is metastable by about 1.0 eV.", "r²SCAN+rVV10": 0.72, "HSE06-D3(BJ)": 0.58, "rev-vdW-DF2": 0.53, "RPBE": 0.63, "ωB97M-V": 0.71}, {"member": "GaF₃(01-12) with one added GaF₃ unit", "note": "[Ga with 2 Br] + HBr → [Ga with 3 Br] + HF.", "r²SCAN+rVV10": -0.15, "HSE06-D3(BJ)": -0.34, "rev-vdW-DF2": -0.24, "RPBE": -0.09, "ωB97M-V": -0.17}], "agreement": {"margin": 0.03, "all methods but RPBE": {"on_each_member's_sign": {"agree": 3, "disagree": 0}, "on_each_pair's_order": {"agree": 2, "disagree": 1}}, "all methods": {"on_each_member's_sign": {"agree": 2, "disagree": 1}, "on_each_pair's_order": {"agree": 1, "disagree": 2}}, "HSE06-D3(BJ) against r²SCAN+rVV10": {"on_each_member's_sign": {"agree": 3, "disagree": 0}, "on_each_pair's_order": {"agree": 2, "disagree": 1}, "mean_difference": -0.233, "mean_absolute_difference_as_percent_of_the_mean_size": 42.7, "mean_absolute_difference_in_changes_between_members_as_percent_of_their_mean_size": 25.0}, "rev-vdW-DF2 against r²SCAN+rVV10": {"on_each_member's_sign": {"agree": 3, "disagree": 0}, "on_each_pair's_order": {"agree": 2, "disagree": 1}, "mean_difference": -0.21, "mean_absolute_difference_as_percent_of_the_mean_size": 38.4, "mean_absolute_difference_in_changes_between_members_as_percent_of_their_mean_size": 28.3}, "ωB97M-V against r²SCAN+rVV10": {"on_each_member's_sign": {"agree": 3, "disagree": 0}, "on_each_pair's_order": {"agree": 2, "disagree": 0, "too_close_to_tell": 1}, "mean_difference": -0.0367, "mean_absolute_difference_as_percent_of_the_mean_size": 6.7, "mean_absolute_difference_in_changes_between_members_as_percent_of_their_mean_size": 7.6}, "RPBE against r²SCAN+rVV10": {"on_each_member's_sign": {"agree": 2, "disagree": 1}, "on_each_pair's_order": {"agree": 1, "disagree": 2}, "mean_difference": -0.357, "mean_absolute_difference_as_percent_of_the_mean_size": 72.6, "mean_absolute_difference_in_changes_between_members_as_percent_of_their_mean_size": 119.6}}}, {"quantity": "the energy for the atom to leave with its ligands, in eV", "methods_and_checks": ["A model of a step in thermal atomic layer etching. Materials and reagents are varied systematically, so this pair needn't be a known or workable etch. Each value is the energy of its equation's right side less the left, so a large positive one is a very unfavourable step. What isn't in square brackets is a gas. Each gas is the one written molecule, though some would condense or form dimers, as those of Al and Ga do strongly. Plane-wave PAW DFT, with no zero-point terms. Learned potentials proposed the structures, r²SCAN+rVV10 converged them, and any other method is a single point on those. RPBE has no dispersion term, so can put a state that dispersion binds, as it does a large adsorbed molecule, far too high. This sort missed our check against the temperatures at which chlorosilanes and TiCl₄ begin to etch fluoride powders, which tests only an order. Over 17 cases, the energy of an atom's whole removal from one flat face in r²SCAN+rVV10 put 28 of 38 like pairs (74%) in the measured order, where the mark was 75% and chance gives 50%. Those cases rest on seven slabs, and no other ligand or sort of surface was tested. With two or more ligands on the atom, one search alone can miss a far lower form. "], "members": [{"member": "GaF₃(01-12) at its fivefold site", "note": "[Ga with 3 Br] → [vacancy] + GaBr₃. With 3 Br, the Ga atom has moved 3.5 Å from its site, and is already partly removed. By a learned potential, the surface with 3 Br on its Ga atom and 3 F fewer is metastable by about 1.6 eV. In r²SCAN+rVV10 the vacancy can heal by 1.1 eV.", "r²SCAN+rVV10": 2.5, "HSE06-D3(BJ)": 2.22, "rev-vdW-DF2": 1.9, "RPBE": 0.46, "ωB97M-V": 2.36}, {"member": "GaF₃(01-12) at its sixfold site", "note": "[Ga with 3 Br] → [vacancy] + GaBr₃. By a learned potential, the surface with 3 Br on its Ga atom and 3 F fewer is metastable by about 1.0 eV. In r²SCAN+rVV10 the vacancy can heal by 1.0 eV.", "r²SCAN+rVV10": 2.72, "HSE06-D3(BJ)": 2.26, "rev-vdW-DF2": 1.97, "RPBE": -0.25, "ωB97M-V": 2.44}, {"member": "GaF₃(01-12) with one added GaF₃ unit", "note": "[Ga with 3 Br] → [vacancy] + GaBr₃.", "r²SCAN+rVV10": 2.3, "HSE06-D3(BJ)": 2.03, "rev-vdW-DF2": 1.71, "RPBE": 0.2, "ωB97M-V": 2.17}], "agreement": {"margin": 0.03, "all methods but RPBE": {"on_each_member's_sign": {"agree": 3, "disagree": 0}, "on_each_pair's_order": {"agree": 3, "disagree": 0}}, "all methods": {"on_each_member's_sign": {"agree": 2, "disagree": 1}, "on_each_pair's_order": {"agree": 1, "disagree": 2}}, "HSE06-D3(BJ) against r²SCAN+rVV10": {"on_each_member's_sign": {"agree": 3, "disagree": 0}, "on_each_pair's_order": {"agree": 3, "disagree": 0}, "mean_difference": -0.337, "mean_absolute_difference_as_percent_of_the_mean_size": 13.4, "mean_absolute_difference_in_changes_between_members_as_percent_of_their_mean_size": 45.2}, "rev-vdW-DF2 against r²SCAN+rVV10": {"on_each_member's_sign": {"agree": 3, "disagree": 0}, "on_each_pair's_order": {"agree": 3, "disagree": 0}, "mean_difference": -0.647, "mean_absolute_difference_as_percent_of_the_mean_size": 25.8, "mean_absolute_difference_in_changes_between_members_as_percent_of_their_mean_size": 38.1}, "ωB97M-V against r²SCAN+rVV10": {"on_each_member's_sign": {"agree": 3, "disagree": 0}, "on_each_pair's_order": {"agree": 3, "disagree": 0}, "mean_difference": -0.183, "mean_absolute_difference_as_percent_of_the_mean_size": 7.3, "mean_absolute_difference_in_changes_between_members_as_percent_of_their_mean_size": 35.7}, "RPBE against r²SCAN+rVV10": {"on_each_member's_sign": {"agree": 2, "disagree": 1}, "on_each_pair's_order": {"agree": 1, "disagree": 2}, "mean_difference": -2.37, "mean_absolute_difference_as_percent_of_the_mean_size": 94.5, "mean_absolute_difference_in_changes_between_members_as_percent_of_their_mean_size": 221.4}}}, {"quantity": "the energy of the whole removal from this site, in eV", "methods_and_checks": ["A model of a step in thermal atomic layer etching. Materials and reagents are varied systematically, so this pair needn't be a known or workable etch. Each value is the energy of its equation's right side less the left, so a large positive one is a very unfavourable step. What isn't in square brackets is a gas. Each gas is the one written molecule, though some would condense or form dimers, as those of Al and Ga do strongly. Plane-wave PAW DFT, with no zero-point terms. Learned potentials proposed the structures, r²SCAN+rVV10 converged them, and any other method is a single point on those. RPBE has no dispersion term, so can put a state that dispersion binds, as it does a large adsorbed molecule, far too high. This sort missed our check against the temperatures at which chlorosilanes and TiCl₄ begin to etch fluoride powders, which tests only an order. Over 17 cases, the energy of an atom's whole removal from one flat face in r²SCAN+rVV10 put 28 of 38 like pairs (74%) in the measured order, where the mark was 75% and chance gives 50%. Those cases rest on seven slabs, and no other ligand or sort of surface was tested. With two or more ligands on the atom, one search alone can miss a far lower form. "], "members": [{"member": "GaF₃(01-12) at its fivefold site", "note": "[surface] + 3 HBr → [vacancy] + GaBr₃ + 3 HF. In r²SCAN+rVV10 the vacancy can heal by 1.1 eV.", "r²SCAN+rVV10": 3.19, "HSE06-D3(BJ)": 2.42, "rev-vdW-DF2": 2.21, "RPBE": 0.77, "ωB97M-V": 2.96}, {"member": "GaF₃(01-12) at its sixfold site", "note": "[surface] + 3 HBr → [vacancy] + GaBr₃ + 3 HF. In r²SCAN+rVV10 the vacancy can heal by 1.0 eV.", "r²SCAN+rVV10": 3.1, "HSE06-D3(BJ)": 2.29, "rev-vdW-DF2": 2.1, "RPBE": 0.55, "ωB97M-V": 2.8}, {"member": "GaF₃(01-12) with one added GaF₃ unit", "note": "[surface] + 3 HBr → [vacancy] + GaBr₃ + 3 HF.", "r²SCAN+rVV10": 1.44, "HSE06-D3(BJ)": 0.67, "rev-vdW-DF2": 0.63, "RPBE": -0.56, "ωB97M-V": 1.21}], "agreement": {"margin": 0.03, "all methods but RPBE": {"on_each_member's_sign": {"agree": 3, "disagree": 0}, "on_each_pair's_order": {"agree": 3, "disagree": 0}}, "all methods": {"on_each_member's_sign": {"agree": 2, "disagree": 1}, "on_each_pair's_order": {"agree": 3, "disagree": 0}}, "HSE06-D3(BJ) against r²SCAN+rVV10": {"on_each_member's_sign": {"agree": 3, "disagree": 0}, "on_each_pair's_order": {"agree": 3, "disagree": 0}, "mean_difference": -0.783, "mean_absolute_difference_as_percent_of_the_mean_size": 30.4, "mean_absolute_difference_in_changes_between_members_as_percent_of_their_mean_size": 2.3}, "rev-vdW-DF2 against r²SCAN+rVV10": {"on_each_member's_sign": {"agree": 3, "disagree": 0}, "on_each_pair's_order": {"agree": 3, "disagree": 0}, "mean_difference": -0.93, "mean_absolute_difference_as_percent_of_the_mean_size": 36.1, "mean_absolute_difference_in_changes_between_members_as_percent_of_their_mean_size": 10.9}, "ωB97M-V against r²SCAN+rVV10": {"on_each_member's_sign": {"agree": 3, "disagree": 0}, "on_each_pair's_order": {"agree": 3, "disagree": 0}, "mean_difference": -0.253, "mean_absolute_difference_as_percent_of_the_mean_size": 9.8, "mean_absolute_difference_in_changes_between_members_as_percent_of_their_mean_size": 4.0}, "RPBE against r²SCAN+rVV10": {"on_each_member's_sign": {"agree": 2, "disagree": 1}, "on_each_pair's_order": {"agree": 3, "disagree": 0}, "mean_difference": -2.32, "mean_absolute_difference_as_percent_of_the_mean_size": 90.2, "mean_absolute_difference_in_changes_between_members_as_percent_of_their_mean_size": 31.4}}}, {"quantity": "the energy to take up the last ligand from another reagent, in eV", "methods_and_checks": ["A model of a step in thermal atomic layer etching. Materials and reagents are varied systematically, so this pair needn't be a known or workable etch. Each value is the energy of its equation's right side less the left, so a large positive one is a very unfavourable step. What isn't in square brackets is a gas. Each gas is the one written molecule, though some would condense or form dimers, as those of Al and Ga do strongly. Plane-wave PAW DFT, with no zero-point terms. Learned potentials proposed the structures, r²SCAN+rVV10 converged them, and any other method is a single point on those. RPBE has no dispersion term, so can put a state that dispersion binds, as it does a large adsorbed molecule, far too high. This sort missed our check against the temperatures at which chlorosilanes and TiCl₄ begin to etch fluoride powders, which tests only an order. Over 17 cases, the energy of an atom's whole removal from one flat face in r²SCAN+rVV10 put 28 of 38 like pairs (74%) in the measured order, where the mark was 75% and chance gives 50%. Those cases rest on seven slabs, and no other ligand or sort of surface was tested. With two or more ligands on the atom, one search alone can miss a far lower form. "], "members": [{"member": "GaF₃(01-12) at its fivefold site", "note": "[Ga with 2 Br] + SiBr₄ → [Ga with 3 Br] + SiFBr₃. With 3 Br, the Ga atom has moved 3.5 Å from its site, and is already partly removed. By a learned potential, the surface with 3 Br on its Ga atom and 3 F fewer is metastable by about 1.6 eV.", "r²SCAN+rVV10": 0.22, "HSE06-D3(BJ)": -0.01, "rev-vdW-DF2": -0.06, "RPBE": -0.72, "ωB97M-V": 0.15}, {"member": "GaF₃(01-12) at its sixfold site", "note": "[Ga with 2 Br] + SiBr₄ → [Ga with 3 Br] + SiFBr₃. By a learned potential, the surface with 3 Br on its Ga atom and 3 F fewer is metastable by about 1.0 eV.", "r²SCAN+rVV10": 0.18, "HSE06-D3(BJ)": 0.18, "rev-vdW-DF2": 0.05, "RPBE": 0.17, "ωB97M-V": 0.17}, {"member": "GaF₃(01-12) with one added GaF₃ unit", "note": "[Ga with 2 Br] + SiBr₄ → [Ga with 3 Br] + SiFBr₃.", "r²SCAN+rVV10": -0.7, "HSE06-D3(BJ)": -0.74, "rev-vdW-DF2": -0.72, "RPBE": -0.55, "ωB97M-V": -0.71}], "agreement": {"margin": 0.03, "all methods but RPBE": {"on_each_member's_sign": {"agree": 2, "disagree": 1}, "on_each_pair's_order": {"agree": 2, "disagree": 1}}, "all methods": {"on_each_member's_sign": {"agree": 2, "disagree": 1}, "on_each_pair's_order": {"agree": 1, "disagree": 2}}, "HSE06-D3(BJ) against r²SCAN+rVV10": {"on_each_member's_sign": {"agree": 2, "disagree": 0, "too_close_to_tell": 1}, "on_each_pair's_order": {"agree": 2, "disagree": 1}, "mean_difference": -0.09, "mean_absolute_difference_as_percent_of_the_mean_size": 24.5, "mean_absolute_difference_in_changes_between_members_as_percent_of_their_mean_size": 25.0}, "rev-vdW-DF2 against r²SCAN+rVV10": {"on_each_member's_sign": {"agree": 2, "disagree": 1}, "on_each_pair's_order": {"agree": 2, "disagree": 1}, "mean_difference": -0.143, "mean_absolute_difference_as_percent_of_the_mean_size": 39.1, "mean_absolute_difference_in_changes_between_members_as_percent_of_their_mean_size": 28.3}, "ωB97M-V against r²SCAN+rVV10": {"on_each_member's_sign": {"agree": 3, "disagree": 0}, "on_each_pair's_order": {"agree": 2, "disagree": 0, "too_close_to_tell": 1}, "mean_difference": -0.03, "mean_absolute_difference_as_percent_of_the_mean_size": 8.2, "mean_absolute_difference_in_changes_between_members_as_percent_of_their_mean_size": 6.5}, "RPBE against r²SCAN+rVV10": {"on_each_member's_sign": {"agree": 2, "disagree": 1}, "on_each_pair's_order": {"agree": 1, "disagree": 2}, "mean_difference": -0.267, "mean_absolute_difference_as_percent_of_the_mean_size": 100.0, "mean_absolute_difference_in_changes_between_members_as_percent_of_their_mean_size": 118.5}}}, {"quantity": "the energy of the whole removal from this site by that reagent, in eV", "methods_and_checks": ["A model of a step in thermal atomic layer etching. Materials and reagents are varied systematically, so this pair needn't be a known or workable etch. Each value is the energy of its equation's right side less the left, so a large positive one is a very unfavourable step. What isn't in square brackets is a gas. Each gas is the one written molecule, though some would condense or form dimers, as those of Al and Ga do strongly. Plane-wave PAW DFT, with no zero-point terms. Learned potentials proposed the structures, r²SCAN+rVV10 converged them, and any other method is a single point on those. RPBE has no dispersion term, so can put a state that dispersion binds, as it does a large adsorbed molecule, far too high. This sort missed our check against the temperatures at which chlorosilanes and TiCl₄ begin to etch fluoride powders, which tests only an order. Over 17 cases, the energy of an atom's whole removal from one flat face in r²SCAN+rVV10 put 28 of 38 like pairs (74%) in the measured order, where the mark was 75% and chance gives 50%. Those cases rest on seven slabs, and no other ligand or sort of surface was tested. With two or more ligands on the atom, one search alone can miss a far lower form. "], "members": [{"member": "GaF₃(01-12) at its fivefold site", "note": "[surface] + 3 SiBr₄ → [vacancy] + GaBr₃ + 3 SiFBr₃. In r²SCAN+rVV10 the vacancy can heal by 1.1 eV.", "r²SCAN+rVV10": 1.55, "HSE06-D3(BJ)": 1.2, "rev-vdW-DF2": 0.76, "RPBE": -0.6, "ωB97M-V": 1.35}, {"member": "GaF₃(01-12) at its sixfold site", "note": "[surface] + 3 SiBr₄ → [vacancy] + GaBr₃ + 3 SiFBr₃. In r²SCAN+rVV10 the vacancy can heal by 1.0 eV.", "r²SCAN+rVV10": 1.46, "HSE06-D3(BJ)": 1.08, "rev-vdW-DF2": 0.65, "RPBE": -0.82, "ωB97M-V": 1.19}, {"member": "GaF₃(01-12) with one added GaF₃ unit", "note": "[surface] + 3 SiBr₄ → [vacancy] + GaBr₃ + 3 SiFBr₃.", "r²SCAN+rVV10": -0.21, "HSE06-D3(BJ)": -0.54, "rev-vdW-DF2": -0.81, "RPBE": -1.94, "ωB97M-V": -0.39}], "agreement": {"margin": 0.03, "all methods but RPBE": {"on_each_member's_sign": {"agree": 3, "disagree": 0}, "on_each_pair's_order": {"agree": 3, "disagree": 0}}, "all methods": {"on_each_member's_sign": {"agree": 1, "disagree": 2}, "on_each_pair's_order": {"agree": 3, "disagree": 0}}, "HSE06-D3(BJ) against r²SCAN+rVV10": {"on_each_member's_sign": {"agree": 3, "disagree": 0}, "on_each_pair's_order": {"agree": 3, "disagree": 0}, "mean_difference": -0.353, "mean_absolute_difference_as_percent_of_the_mean_size": 32.9, "mean_absolute_difference_in_changes_between_members_as_percent_of_their_mean_size": 2.8}, "rev-vdW-DF2 against r²SCAN+rVV10": {"on_each_member's_sign": {"agree": 3, "disagree": 0}, "on_each_pair's_order": {"agree": 3, "disagree": 0}, "mean_difference": -0.733, "mean_absolute_difference_as_percent_of_the_mean_size": 68.3, "mean_absolute_difference_in_changes_between_members_as_percent_of_their_mean_size": 11.9}, "ωB97M-V against r²SCAN+rVV10": {"on_each_member's_sign": {"agree": 3, "disagree": 0}, "on_each_pair's_order": {"agree": 3, "disagree": 0}, "mean_difference": -0.217, "mean_absolute_difference_as_percent_of_the_mean_size": 20.2, "mean_absolute_difference_in_changes_between_members_as_percent_of_their_mean_size": 5.1}, "RPBE against r²SCAN+rVV10": {"on_each_member's_sign": {"agree": 1, "disagree": 2}, "on_each_pair's_order": {"agree": 3, "disagree": 0}, "mean_difference": -2.05, "mean_absolute_difference_as_percent_of_the_mean_size": 191.3, "mean_absolute_difference_in_changes_between_members_as_percent_of_their_mean_size": 31.2}}}]}